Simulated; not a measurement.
{"formula": "Ba2Y2O5", "space_group": "P4/mmm", "property": "infrared spectrum", "method": {"name": "r²SCAN, from the harmonic vibrations at Γ and the Born charges", "program": "dft", "known_error": "In our tests of r²SCAN on 200 measured infrared and Raman lines of 41 crystals, half of the frequencies were within 1.6% and nine in ten within 7%, soft ones worst, but no intensity was compared with a measurement."}, "notes": ["By symmetry, the optical modes are 2A1g + B1g + 3Eg, seen in Raman spectra alone; 4A2u + 5Eu, seen in infrared spectra alone; and B2u, seen in neither.", "Only a few kinds of bond are examined in naming a mode's motion, so it may also stretch others.", "The lines are at their harmonic, transverse frequencies, and a negative one is imaginary. Stability away from Γ wasn't calculated. Intensities are areas, averaged over directions and for a mole of the formula as it's written. A relative one has the largest as 100, and is null where symmetry forbids the line. Brackets give the direction of the field that is absorbed. Only the main shares of the kinetic energy are given.", "The remaining notes are on the crystal's structure and ground state.", "The gap in r²SCAN is typically 20 to 30% too narrow, by our tests."], "caution": "Some of these results are doubtful; see the notes after them.", "values": {"infrared_active_lines": 9, "strongest_line_cm-1": null, "as_calculated_for_the_unstable_structure": {"strongest_line_cm-1": 463, "its_intensity_km_per_mol": 2358, "total_intensity_km_per_mol": 7350, "highest_polar_longitudinal_frequency_cm-1": 745, "lines": [{"frequency_cm-1": -58, "symmetry": "A2u (∥ c)", "relative_intensity": 20, "raman_active": false, "kinetic_energy": "Ba 59%, O 32%"}, {"frequency_cm-1": -25, "symmetry": "Eu (⊥ c)", "relative_intensity": 20, "raman_active": false, "kinetic_energy": "Ba 71%, O 24%"}, {"frequency_cm-1": 53, "symmetry": "B2u", "relative_intensity": null, "raman_active": false, "kinetic_energy": "O 100%"}, {"frequency_cm-1": 106, "symmetry": "Eg", "relative_intensity": null, "raman_active": true, "kinetic_energy": "Y 72%, O 28%"}, {"frequency_cm-1": 115, "symmetry": "Eu (⊥ c)", "relative_intensity": 10, "raman_active": false, "kinetic_energy": "Ba 63%, O 26%"}, {"frequency_cm-1": 140, "symmetry": "A2u (∥ c)", "relative_intensity": 2, "raman_active": false, "kinetic_energy": "Ba 78%, Y 18%"}, {"frequency_cm-1": 164, "symmetry": "Eu (⊥ c)", "relative_intensity": 2, "raman_active": false, "kinetic_energy": "O 75%"}, {"frequency_cm-1": 190, "symmetry": "B1g", "relative_intensity": null, "raman_active": true, "kinetic_energy": "O 100%"}, {"frequency_cm-1": 212, "symmetry": "A1g", "relative_intensity": null, "raman_active": true, "kinetic_energy": "Y 72%, O 28%"}, {"frequency_cm-1": 234, "symmetry": "Eu (⊥ c)", "relative_intensity": 93, "raman_active": false, "kinetic_energy": "O 67%, Y 31%"}, {"frequency_cm-1": 239, "symmetry": "A2u (∥ c)", "relative_intensity": 36, "raman_active": false, "kinetic_energy": "O 56%, Y 33%"}, {"frequency_cm-1": 245, "symmetry": "Eg", "relative_intensity": null, "raman_active": true, "kinetic_energy": "O 80%, Y 20%"}, {"frequency_cm-1": 387, "symmetry": "A1g", "relative_intensity": null, "raman_active": true, "kinetic_energy": "O 72%, Y 28%"}, {"frequency_cm-1": 460, "symmetry": "Eg", "relative_intensity": null, "raman_active": true, "kinetic_energy": "O 93%", "motion": "stretches Y–O"}, {"frequency_cm-1": 463, "symmetry": "Eu (⊥ c)", "relative_intensity": 100, "raman_active": false, "kinetic_energy": "O 93%", "motion": "stretches Y–O"}, {"frequency_cm-1": 696, "symmetry": "A2u (∥ c)", "relative_intensity": 30, "raman_active": false, "kinetic_energy": "O 94%", "motion": "stretches Y–O"}]}}, "structure": {"cell": {"a": 4.388, "c": 8.414}, "sites": [["Ba", "1a", 0, 0, 0], ["Ba", "1b", 0, 0, 0.5], ["Y", "2h", 0.5, 0.5, 0.2504], ["O", "1c", 0.5, 0.5, 0], ["O", "4i", 0, 0.5, 0.2917]], "relaxed_in": "r²SCAN", "starting_structure": "a calculated one from the Open Quantum Materials Database"}, "ground_state": {"method": "r²SCAN", "program": "dft", "energy_above_hull_meV_per_atom": 103, "magnetic_order": "none"}, "notes_on_the_results": {"notes": ["The second strongest line, at 234 cm⁻¹, is 93% as strong as the strongest, so a small error could make them change places. No line or strength counts as a value, since the structure is unstable.", "The Born charges, as means over directions and each element's atoms, are 2.66 for Ba, 3.61 for Y and −2.51 for O. A line's dipole needn't follow from the mean Born charges, since their principal values run from −3.47 to −1.75 for O.", "An imaginary frequency means that in r²SCAN the crystal would distort along that vibration. Moving the atoms along the vibration at 58i cm⁻¹ would lower the space group to P4mm.", "The remaining notes are on the crystal's structure and ground state.", "Another structure of this formula, one built by analogy in space group Pbam, lies 52 meV per atom below the crystal."]}, "run_times": {"this_property": ["r²SCAN DFPT Γ-point phonons, permittivity and Born charges with their ground state (9 atoms, 100 k-points, further k-points of its own for the field's response): 19 s on 16 vCPUs (AMD EPYC)."]}}